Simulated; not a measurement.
{"formula": "Ag2Te", "space_group": "P2_1/c", "property": "relaxed structure and ground state", "method": {"name": "r²SCANh", "program": "dft", "in_general": "The crystal is relaxed with density functional theory in a plane-wave PAW code, using r²SCANh, a hybrid of r²SCAN with a tenth of exact exchange, with spin. DFT starts from a learned potential's guess (PET-MAD or PET-OMat) where that lies near the starting structure, and from the starting structure too where the guess goes far. A few collinear magnetic orders are tried wherever a moment survives, and the relaxation keeps the starting symmetry unless such an order lowers it. All this is at 0 K, for perfectly ordered crystals, without zero-point energy, spin–orbit coupling, a Hubbard U or long-range dispersion forces. Here r²SCAN relaxes each crystal first and searches its magnetic orders. r²SCANh then relaxes it again on a coarser k-mesh, and its energy is corrected to the usual mesh by the change that r²SCAN shows between the two. That leaves an error of about 2 meV per atom in an insulator, and up to 20 in a metal. Where both functionals give a crystal no moments and a gap of over 0.15 eV, and r²SCAN shows that the coarser mesh displaces its structure, that is corrected in the same way.", "caveats": ["Spin–orbit coupling, which is left out, may narrow or close this gap. In our tests on 257 tellurides, pooled over methods from PBE and r²SCAN to hybrids and G₀W₀, it took 0.2 eV off the gap in the median, and up to 0.6."]}, "structure": {"cell": {"a": 8.025, "b": 4.5, "c": 9.05, "beta": 121.89}, "sites": [["Ag", "4e", 0.031, 0.1207, 0.1577], ["Ag", "4e", 0.3363, 0.6454, 0.3463], ["Te", "4e", 0.2707, 0.1505, 0.5291]], "relaxed_in": "r²SCANh", "starting_structure": "a measured one from the Crystallography Open Database", "before_relaxation": {"space_group": "P2_1/c", "cell": {"a": 8.058, "b": 4.468, "c": 8.977, "beta": 123.03}, "sites": [["Ag", "4e", 0.0188, 0.1507, 0.1478], ["Ag", "4e", 0.3327, 0.6617, 0.337], ["Te", "4e", 0.2718, 0.1584, 0.5293]]}}, "values": {"volume_Å3_per_atom": 23.12, "density_g_per_cm3": 8.22, "formation_energy_eV_per_atom": -0.138, "band_gap_eV": 0.17, "least_direct_gap_eV": 0.22, "magnetic_order": "none"}, "measured": ["Measured at 295 K: a = 8.058 Å, b = 4.468 Å, c = 8.977 Å and β = 123.03° (Acta Crystallographica C, 1993; COD 2001429). The relaxed volume is 2.4% larger. In the measured cell, the relaxed fractional coordinates put every atom within 0.17 Å of its measured place."], "notes_on_the_results": {"notes": ["Relaxed Ag₂Te: space group P2_1/c, 12 atoms in the primitive cell, 23.12 Å³ per atom, 8.22 g/cm³", "Neighbours: Ag1 has 6 Ag at 2.84 to 3.17 Å and 4 Te at 2.86 to 3.17 Å. Ag2 has 4 Te at 2.88 to 3.02 Å and 4 Ag at 2.93 to 3.17 Å. Te has 8 Ag at 2.86 to 3.17 Å.", "Formation energy: −0.138 eV per atom, from fcc Ag (space group Fm-3m) and trigonal Te (space group P3_121).", "Magnetism: no moments. No lower state with moments came from a search in r²SCAN, or from a start with high spins in r²SCANh.", "r²SCAN had relaxed the crystal to 23.05 Å³ per atom.", "Band gap (r²SCANh): 0.17 eV, indirect, from a point near k = (0.09, 0.14, 0.35) to Γ. The least direct gap is 0.22 eV, at Γ. Spin–orbit coupling, which is left out, may narrow or close this gap. In our tests on 257 tellurides, pooled over methods from PBE and r²SCAN to hybrids and G₀W₀, it took 0.2 eV off the gap in the median, and up to 0.6. Here k is in the reciprocal axes of the conventional cell. On this structure r²SCAN has no gap."]}, "run_times": {"this_calculation": ["r²SCAN single point, 3 runs (12 atoms): from 8 s (48 k-points) to 27 s (32 k-points, spin-polarised) on 4 vCPUs (AMD EPYC), summing to 47 s.", "r²SCAN single point, 4 runs (12 atoms): from 9 s to 26 s (both of those: 120 k-points, spin-polarised, light settings) on 16 vCPUs (AMD EPYC), summing to 59 s.", "r²SCAN relaxation (12 atoms, 140 k-points, 6 steps): 37 s on 16 vCPUs (AMD EPYC).", "r²SCANh single point, 6 runs (12 atoms): from 88 s (54 k-points) to 11 min (48 k-points, spin-polarised) on 16 vCPUs, summing to 23 min.", "PBEsol+U single point (12 atoms, 12 k-points, spin-polarised): 9 s on 4 vCPUs (AMD EPYC).", "r²SCANh relaxation (12 atoms, 48 k-points, 4 steps): 5.0 min on 16 vCPUs (AMD EPYC).", "r²SCAN single point with band energies, 3 runs (12 atoms, 168 k-points): from 9 s (bands at 10 k-points) to 22 s (bands at 222 k-points) on 16 vCPUs (AMD EPYC), summing to 42 s.", "r²SCANh single point with band energies, 3 runs (12 atoms, 54 k-points, bands at 5 k-points): 3.1 to 4.3 min each on 16 vCPUs, summing to 11 min.", "Together these used 11 vCPU-hours."]}}